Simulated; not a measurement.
{"property": "binding energies and charge levels of a defect pair", "host": "Hf₀.₅Zr₀.₅O₂ in hafnia's polar orthorhombic form, with Hf and Zr in alternate (001) planes", "formula": "HfZrO4", "space_group": "Pc", "defect": "W on a site of Hf next to Y on a site of Zr", "symbol": "W_Hf–Y_Zr", "method": "The defects' values and the gaps are calculated by DFT, and not measured. The main ones are the hybrid HSE06's, with PBE0's and r²SCAN's beside them where those were obtained. The program is the DFT code, a plane-wave PAW code, at 420 eV, with one mean-value k-point in each supercell. In every functional the cell is held at r²SCAN's lattice, and the host's sites and the distances between them are r²SCAN's. At each charge r²SCAN relaxed many starts in the small cell (sites, bonds made or broken, spins and random moves), and the best of those in the main cell. HSE06 then relaxed the best few at the charges that might be stable, with further starts where a carrier might settle on one atom. PBE0, whose gap is wider, relaxed HSE06's lowest states again. Charged cells have Kumagai and Oba's correction (Phys. Rev. B 89, 195205), by our own code, with the static permittivity. Band edges are the perfect crystal's in the same functional, a hybrid's from a coarse mesh plus r²SCAN's change to a fine one, and they aren't shifted to the measured gap. As a check of the size, r²SCAN's lowest structures were relaxed again in the large cell. There is no spin–orbit coupling, dispersion term or vibrational energy. Each run's spin is collinear and fixed. Open shells with no net spin were tried only on dangling bonds in a covalent crystal, or where some moments had turned over by themselves. Holes on separate anions were mostly tried only with parallel spins, so their net spin is undecided.", "known_error": "Against 60 measured levels of pairs, most of them in Si and none a deep one in an oxide, this method's HSE06 missed by 0.09 eV on average and by at most 0.42, so close levels or spins may be in the wrong order, and 14 of the 60 came out metastable or at or beyond a band's edge. Against 18 measured binding energies HSE06 missed by 0.21 eV on average and by at most 0.74, nearly always binding too strongly. Other functionals' values weren't checked against measurements. Levels in wide-gap oxides and nitrides are probably less sure, since they move with the share of exact exchange. The large cell moved about 95% of r²SCAN's levels and bindings by 0.09 eV or less, though it tends to move a layered host's further. Searching 61 defects again, with three times the random moves, found a lower state in HSE06 for 5 of them, by 0.2 to 0.5 eV, and at 7 of 183 stable charges.", "definitions": "The two parts are nearest neighbours of their kinds of site, and an interstitial lies beside its partner or on an atom beside it. A binding energy is the separate parts' energy less the pair's, so it's positive where they attract. At a fixed charge the parts share it in the cheapest way that their counted states allow, which may leave a hole (h⁺) or an electron (e⁻) to the crystal. At a given Fermi level each has its own stable charge, and electrons come and go at that level. A neutral defect is the lowest of its neutral state and its charged ones with their carriers given to the crystal, at the band's edge or self-trapped. Each charge has the lowest sites, shape and spin that were found for it, so a level may join states on unlike sites. Levels are thermodynamic. Stable charges, structures and unlabelled values are HSE06's. A level at or just beyond an edge is of a localised state, and may lie inside the real gap, above all where HSE06's is too narrow. Another functional's values are for the same charges, from its own valence band, and may lie outside its own gap. They're left out where no such state was obtained in it, or its lowest isn't counted. A state isn't counted if a carrier has over 30% of its weight spread on the far half of the atoms, so shallow, hydrogen-like levels are missing, and such a donor or acceptor shows as charged across the gap. Nor is one in which the host breaks down at an extreme charge, by joining its anions with more holes than the parts bring or by further atoms leaving their sites, though most that have a milder charge's shape do count, as do most pairs with v_O at +2. Such states weren't searched in full. A state's energy is its cell's less the perfect cell's, with its electrons exchanged at the valence band's top and no reservoir for its atoms. Its nearest atoms are in Å from its middle. An atom's moment is the spin in its share of the cell, which can be a neighbour's dangling bond's. A small v is a vacancy.", "notes_with_values_in_HSE06_unless_they_name_another_method": ["At charges of +5 and above the search is much less sure in this polar host. In HSE06, like defects in polar HfO₂ and Hf₀.₅Zr₀.₅O₂ differed there by up to 2 eV.", "Some of these results are doubtful; see the notes after them."], "band_gap_eV": {"HSE06": 5.58, "PBE0": 6.35, "r2SCAN": 4.47}, "binding_energies": {"at_fixed_charge": [{"reaction": "W_Hf(+2) + Y_Zr(-1) → W_Hf–Y_Zr(+1)", "binding_eV": {"HSE06": 0.5, "PBE0": 0.5, "r2SCAN": 0.48, "r2SCAN_in_the_large_cell": 0.48}}, {"reaction": "W_Hf(+1) + Y_Zr(-1) → W_Hf–Y_Zr(0)", "binding_eV": {"HSE06": 0.37, "PBE0": 0.37, "r2SCAN": 0.36, "r2SCAN_in_the_large_cell": 0.36}}, {"reaction": "W_Hf(0) + Y_Zr(-1) → W_Hf–Y_Zr(-1)", "binding_eV": {"HSE06": 0.11, "PBE0": 0.11, "r2SCAN": 0.11, "r2SCAN_in_the_large_cell": 0.1}}, {"reaction": "W_Hf(-1) + Y_Zr(-1) → W_Hf–Y_Zr(-2)", "binding_eV": {"HSE06": -0.12, "PBE0": -0.12, "r2SCAN": -0.11, "r2SCAN_in_the_large_cell": -0.13}}, {"reaction": "W_Hf(-2) + Y_Zr(-1) → W_Hf–Y_Zr(-3)", "binding_eV": {"HSE06": -0.13, "PBE0": -0.13, "r2SCAN": -0.12, "r2SCAN_in_the_large_cell": -0.13}}, {"reaction": "W_Hf(-3) + Y_Zr(-1) → W_Hf–Y_Zr(-4)", "binding_eV": {"HSE06": -0.31, "PBE0": -0.31, "r2SCAN": -0.32, "r2SCAN_in_the_large_cell": -0.34}}, {"reaction": "W_Hf(-4) + Y_Zr(-1) → W_Hf–Y_Zr(-5)", "binding_eV": {"HSE06": -0.35, "PBE0": -0.36, "r2SCAN": -0.35, "r2SCAN_in_the_large_cell": -0.43}}, {"reaction": "W_Hf(-6) + Y_Zr(-1) → W_Hf–Y_Zr(-7)", "doubt": "Undecided, since in HSE06 it would move by -0.4 eV with the rearranged states that aren't counted.", "binding_eV": {"HSE06": -0.37, "PBE0": -0.37, "r2SCAN": -0.31, "r2SCAN_in_the_large_cell": -0.35}}], "by_fermi_level_in_HSE06": [{"fermi_level": "the host's own trapped hole's", "reaction": "W_Hf(+2) + Y_Zr(+1) + 2 e⁻ → W_Hf–Y_Zr(+1)", "doubt": "Undecided, since in HSE06 it would move by -0.7 eV with the rearranged states that aren't counted.", "binding_eV": {"HSE06": 0.17}}, {"fermi_level": "mid-gap", "reaction": "W_Hf(+2) + Y_Zr(-1) → W_Hf–Y_Zr(+1)", "binding_eV": {"HSE06": 0.5}}, {"fermi_level": "the conduction band's bottom", "reaction": "W_Hf(-6) + Y_Zr(-1) → W_Hf–Y_Zr(-7)", "doubt": "Undecided, since in HSE06 it would move by -0.4 eV with the rearranged states that aren't counted.", "binding_eV": {"HSE06": -0.37}}], "between_neutral_defects_in_HSE06": {"binding_eV": {"HSE06": 3.22}, "with_their_carriers_in_the_crystal": []}}, "stable_charges_in_HSE06": [1, 0, -1, -2, -3, -4, -5, -7], "charge_transition_levels": [{"transition": "(+1/0)", "above_valence_band_eV": {"HSE06": 3.18, "PBE0": 3.56, "r2SCAN": 2.58, "r2SCAN_in_the_large_cell": 2.58}, "below_conduction_band_in_HSE06_eV": 2.4}, {"transition": "(0/-1)", "above_valence_band_eV": {"HSE06": 3.69, "PBE0": 4.08, "r2SCAN": 3.02, "r2SCAN_in_the_large_cell": 3.03}, "below_conduction_band_in_HSE06_eV": 1.89}, {"transition": "(-1/-2)", "above_valence_band_eV": {"HSE06": 4.96, "PBE0": 5.36, "r2SCAN": 4.24, "r2SCAN_in_the_large_cell": 4.25}, "below_conduction_band_in_HSE06_eV": 0.63}, {"transition": "(-2/-3)", "above_valence_band_eV": {"HSE06": 5.05, "PBE0": 5.45, "r2SCAN": 4.15, "r2SCAN_in_the_large_cell": 4.13}, "below_conduction_band_in_HSE06_eV": 0.53}, {"transition": "(-3/-4)", "above_valence_band_eV": {"HSE06": 5.18, "PBE0": 5.57, "r2SCAN": 4.33, "r2SCAN_in_the_large_cell": 4.35}, "below_conduction_band_in_HSE06_eV": 0.41}, {"transition": "(-4/-5)", "above_valence_band_eV": {"HSE06": 5.4, "PBE0": 5.8, "r2SCAN": 4.59, "r2SCAN_in_the_large_cell": 4.67}, "below_conduction_band_in_HSE06_eV": 0.19}, {"transition": "(-5/-7)", "above_valence_band_eV": {"HSE06": 5.55, "PBE0": 5.96, "r2SCAN": 4.71, "r2SCAN_in_the_large_cell": 4.73}, "below_conduction_band_in_HSE06_eV": 0.03}], "levels_of_metastable_charges_between": [{"transition": "(-6/-7)", "above_valence_band_eV": {"HSE06": 5.39, "r2SCAN": 4.55}, "below_conduction_band_in_HSE06_eV": 0.19}], "parts_alone": {"W_Hf": {"stable_charges_in_HSE06": [2, 1, 0, -1, -3, -4, -6], "charge_transition_levels": [{"transition": "(+2/+1)", "above_valence_band_eV": {"HSE06": 3.06, "PBE0": 3.44, "r2SCAN": 2.46, "r2SCAN_in_the_large_cell": 2.46}, "below_conduction_band_in_HSE06_eV": 2.53}, {"transition": "(+1/0)", "above_valence_band_eV": {"HSE06": 3.43, "PBE0": 3.82, "r2SCAN": 2.77, "r2SCAN_in_the_large_cell": 2.77}, "below_conduction_band_in_HSE06_eV": 2.15}, {"transition": "(0/-1)", "above_valence_band_eV": {"HSE06": 4.73, "PBE0": 5.13, "r2SCAN": 4.02, "r2SCAN_in_the_large_cell": 4.02}, "below_conduction_band_in_HSE06_eV": 0.86}, {"transition": "(-1/-3)", "above_valence_band_eV": {"HSE06": 5.02, "PBE0": 5.42, "r2SCAN": 4.14, "r2SCAN_in_the_large_cell": 4.13}, "below_conduction_band_in_HSE06_eV": 0.57}, {"transition": "(-3/-4)", "above_valence_band_eV": {"HSE06": 5.36, "PBE0": 5.76, "r2SCAN": 4.55, "r2SCAN_in_the_large_cell": 4.59}, "below_conduction_band_in_HSE06_eV": 0.22}, {"transition": "(-4/-6)", "above_valence_band_eV": {"HSE06": 5.54, "PBE0": 5.96, "r2SCAN": 4.73, "r2SCAN_in_the_large_cell": 4.76}, "below_conduction_band_in_HSE06_eV": 0.04}], "levels_of_metastable_charges_between": [{"transition": "(-1/-2)", "above_valence_band_eV": {"HSE06": 5.04, "PBE0": 5.44, "r2SCAN": 4.15, "r2SCAN_in_the_large_cell": 4.12}, "below_conduction_band_in_HSE06_eV": 0.54}, {"transition": "(-2/-3)", "above_valence_band_eV": {"HSE06": 4.99, "PBE0": 5.39, "r2SCAN": 4.12, "r2SCAN_in_the_large_cell": 4.14}, "below_conduction_band_in_HSE06_eV": 0.59}, {"transition": "(-5/-6)", "above_valence_band_eV": {"HSE06": 5.44, "PBE0": 5.86, "r2SCAN": 4.67, "r2SCAN_in_the_large_cell": 4.71}, "below_conduction_band_in_HSE06_eV": 0.14}]}, "Y_Zr": {"stable_charges_in_HSE06": [1, 0, -1], "charge_transition_levels": [{"transition": "(+1/0)", "above_valence_band_eV": {"HSE06": 0.42, "PBE0": 0.8, "r2SCAN": -0.14, "r2SCAN_in_the_large_cell": -0.11}, "below_conduction_band_in_HSE06_eV": 5.16}, {"transition": "(0/-1)", "above_valence_band_eV": {"HSE06": 0.58, "PBE0": 0.96, "r2SCAN": 0.02, "r2SCAN_in_the_large_cell": 0.03}, "below_conduction_band_in_HSE06_eV": 5.0}]}}, "states": [{"method": "HSE06", "charge": 1, "stable_for_fermi_levels_eV": [0.0, 3.18], "net_spin_μB": 0, "structure": "One W lies on a 7-fold site of Hf, with 7 O at 1.81 to 2.24 Å. One Y lies on a 7-fold site of Zr, with 8 O at 2.21 to 3.00 Å. Those two atoms are 3.75 Å apart.", "energy_eV": {"HSE06": 5673.451}, "of_which_Kumagai_Oba_correction_eV": 0.002, "nearest_atoms": ["W 0.17 -1.34 -1.30", "Y -0.17 1.34 1.30", "O -0.67 0.12 -1.95", "O 0.65 -0.48 0.29", "O 1.05 -2.58 -2.49", "O -1.08 -2.31 -0.14", "O 1.84 -0.39 -1.94", "O 1.25 2.45 2.58", "O -1.43 -2.29 -2.54", "O 1.42 -2.71 -0.06", "O -0.84 0.31 3.19", "O -2.03 0.32 0.47", "O -1.32 2.79 -0.06", "O -1.48 2.76 2.58", "O 1.44 2.42 -0.05"], "next_state_found": {"method": "HSE06", "higher_by_eV": {"HSE06": 0.04}, "net_spin_μB": 0, "structure": "One W lies on a 7-fold site of Hf, with 7 O at 1.82 to 2.22 Å. One Y lies on a 7-fold site of Zr, with 8 O at 2.14 to 3.01 Å. Those two atoms are 3.44 Å apart."}}, {"method": "HSE06", "charge": 0, "stable_for_fermi_levels_eV": [3.18, 3.69], "net_spin_μB": 1, "structure": "One W lies on a 7-fold site of Hf, with 7 O at 1.87 to 2.25 Å. One Y lies on a 7-fold site of Zr, with 8 O at 2.21 to 3.03 Å. Those two atoms are 3.73 Å apart. Its largest moments, in μB, are 0.74 on W.", "energy_eV": {"HSE06": 5676.634}, "of_which_Kumagai_Oba_correction_eV": 0, "nearest_atoms": ["W 0.17 -1.33 -1.29", "Y -0.17 1.33 1.29", "O 0.64 -0.50 0.32", "O -0.73 0.22 -2.02", "O 1.09 -2.60 -2.52", "O 1.81 -0.32 -2.02", "O -1.20 -2.31 -0.07", "O 1.24 2.43 2.58", "O 1.38 -2.76 -0.05", "O -1.43 -2.30 -2.53", "O -0.83 0.31 3.20", "O -2.04 0.32 0.48", "O -1.32 2.78 -0.06", "O -1.49 2.75 2.58", "O 1.43 2.42 -0.06"], "next_state_found": {"method": "HSE06", "higher_by_eV": {"HSE06": 0.15}, "net_spin_μB": 1, "structure": "One W lies on a 7-fold site of Hf, with 7 O at 1.92 to 2.21 Å. One Y lies on a 7-fold site of Zr, with 7 O at 2.15 to 2.35 Å. Those two atoms are 3.45 Å apart. Its largest moments, in μB, are 0.74 on W."}}, {"method": "HSE06", "charge": -1, "stable_for_fermi_levels_eV": [3.69, 4.96], "net_spin_μB": 2, "structure": "One Y lies on a 7-fold site of Zr, with 8 O at 2.18 to 3.06 Å. One W lies on a 7-fold site of Hf, with 7 O at 1.96 to 2.28 Å. Those two atoms are 3.74 Å apart. Its largest moments, in μB, are 1.48 on W.", "energy_eV": {"HSE06": 5680.328}, "of_which_Kumagai_Oba_correction_eV": 0.135, "nearest_atoms": ["Y -0.18 1.35 1.28", "W 0.18 -1.35 -1.28", "O 0.71 -0.40 0.35", "O -0.77 0.32 -2.00", "O 1.17 -2.66 -2.55", "O -1.25 -2.29 -0.06", "O 1.83 -0.28 -2.07", "O 1.34 -2.74 -0.05", "O 1.23 2.46 2.58", "O -2.06 0.36 0.49", "O -0.83 0.34 3.20", "O -1.44 -2.30 -2.57", "O -1.33 2.82 -0.06", "O -1.50 2.79 2.57", "O 1.44 2.46 -0.06"], "next_state_found": {"method": "HSE06", "higher_by_eV": {"HSE06": 0.06}, "net_spin_μB": 2, "structure": "One Y lies on a 7-fold site of Zr, with 8 O at 2.15 to 3.01 Å. One W lies on a 7-fold site of Hf, with 7 O at 1.99 to 2.28 Å. Those two atoms are 3.68 Å apart. Its largest moments, in μB, are 1.48 on W."}}, {"method": "HSE06", "charge": -2, "stable_for_fermi_levels_eV": [4.96, 5.05], "net_spin_μB": 3, "structure": "One Y lies on a 7-fold site of Zr, with 8 O at 2.15 to 3.01 Å. One W lies 0.34 Å from a 7-fold site of Hf, with 6 O at 2.06 to 2.21 Å. Those two atoms are 3.73 Å apart. Its largest moments, in μB, are 2.13 on W, 0.12 on O, 0.11 on O, 0.11 on O and 0.10 on O.", "energy_eV": {"HSE06": 5685.284}, "of_which_Kumagai_Oba_correction_eV": 0.41, "nearest_atoms": ["Y -0.26 1.27 -1.34", "W 0.26 -1.27 1.34", "O 0.48 -0.37 3.17", "O -0.88 0.30 0.61", "O 1.76 -0.24 0.29", "O 1.29 -2.77 2.44", "O 0.63 -0.44 -2.28", "O -1.34 -2.32 2.35", "O 1.07 -2.70 -0.14", "O 1.15 2.44 -0.08", "O -2.14 0.29 -2.19", "O -1.42 2.76 -2.72", "O -1.59 2.74 -0.08", "O 1.34 2.42 -2.72", "O -1.73 -2.49 -0.27"], "next_state_found": {"method": "HSE06", "higher_by_eV": {"HSE06": 0.13}, "net_spin_μB": 3, "structure": "One W lies 0.32 Å from a 7-fold site of Hf, with 6 O at 2.03 to 2.23 Å. One Y lies on a 7-fold site of Zr, with 7 O at 2.13 to 2.36 Å. Those two atoms are 3.60 Å apart. Its largest moments, in μB, are 2.15 on W, 0.14 on O and 0.11 on O."}}, {"method": "HSE06", "charge": -3, "stable_for_fermi_levels_eV": [5.05, 5.18], "net_spin_μB": 2, "structure": "One Y lies on a 7-fold site of Zr, with 8 O at 2.14 to 2.68 Å. One W lies 0.54 Å from a 7-fold site of Hf, with 6 O at 2.07 to 2.29 Å and 1 Zr at 2.86 Å. Those two atoms are 3.68 Å apart. Its largest moments, in μB, are 1.53 on W.", "energy_eV": {"HSE06": 5690.338}, "of_which_Kumagai_Oba_correction_eV": 0.799, "nearest_atoms": ["Y -0.33 1.22 -1.34", "W 0.33 -1.22 1.34", "O 0.25 -0.43 3.26", "O 1.54 -0.14 0.01", "O 1.11 -2.87 2.38", "O -0.94 0.33 0.66", "O 0.51 -0.44 -2.41", "O 0.95 -2.65 -0.20", "O 1.02 2.47 -0.12", "O -1.44 -2.31 2.28", "O -2.24 0.29 -2.23", "O -1.70 2.73 -0.14", "O -1.52 2.75 -2.77", "O 1.23 2.41 -2.77", "Zr 2.14 -1.32 3.56"], "next_state_found": {"method": "HSE06", "higher_by_eV": {"HSE06": 0.04}, "net_spin_μB": 2, "structure": "One W lies 0.52 Å from a 7-fold site of Hf, with 6 O at 2.08 to 2.23 Å and 1 Zr at 2.86 Å. One Y lies on a 7-fold site of Zr, with 7 O at 2.14 to 2.38 Å. Those two atoms are 4.02 Å apart. Its largest moments, in μB, are 1.58 on W and -0.10 on Zr."}}, {"method": "HSE06", "charge": -4, "stable_for_fermi_levels_eV": [5.18, 5.4], "net_spin_μB": 1, "structure": "One W lies 0.73 Å from a 7-fold site of Hf, with 5 O at 2.02 to 2.29 Å and 1 Zr at 2.93 Å. One Y lies on a 7-fold site of Zr, with 8 O at 2.15 to 2.72 Å. Those two atoms are 3.67 Å apart. Of the host's other atoms, these have drawn together: O–Hf from 3.45 to 2.60 Å. Its largest moments, in μB, are 0.82 on W.", "energy_eV": {"HSE06": 5695.516}, "of_which_Kumagai_Oba_correction_eV": 1.289, "nearest_atoms": ["W 0.26 -1.06 1.47", "Y -0.26 1.06 -1.47", "O -1.02 0.04 0.36", "O 1.49 -0.42 -0.03", "O 0.29 -0.88 3.51", "O 0.59 -0.62 -2.50", "O 1.19 -2.89 2.24", "O 1.09 2.24 -0.16", "O -1.42 -2.43 2.22", "O -2.17 0.11 -2.33", "O -1.44 2.57 -2.86", "O -1.63 2.55 -0.24", "O 1.33 2.24 -2.83", "O 1.16 -3.04 -0.40", "Zr 2.26 -1.54 3.56", "Hf 2.41 0.96 1.19"], "next_state_found": {"method": "HSE06", "higher_by_eV": {"HSE06": 0.03}, "net_spin_μB": 1, "structure": "One W lies 0.75 Å from a 7-fold site of Hf, with 5 O at 2.03 to 2.31 Å. One Y lies on a 7-fold site of Zr, with 8 O at 2.18 to 2.98 Å. Those two atoms are 3.50 Å apart. Of the host's other atoms, these have drawn together: Hf–O from 3.45 to 2.58 Å. Its largest moments, in μB, are 0.81 on W."}}, {"method": "HSE06", "charge": -5, "stable_for_fermi_levels_eV": [5.4, 5.55], "net_spin_μB": 0, "structure": "One W lies 0.78 Å from a 7-fold site of Hf, with 5 O at 2.02 to 2.41 Å and 1 Hf at 2.88 Å. One Y lies on a 7-fold site of Zr, with 8 O at 2.19 to 3.01 Å. Those two atoms are 3.55 Å apart. Of the host's other atoms, these have drawn together: Hf–O from 3.45 to 2.69 Å. Of the host's other atoms, these have drawn apart: Hf–O from 2.25 to 2.94 Å.", "energy_eV": {"HSE06": 5700.912}, "of_which_Kumagai_Oba_correction_eV": 1.844, "nearest_atoms": ["W 0.29 1.42 -1.01", "Y -0.29 -1.42 1.01", "O 0.33 1.52 1.00", "O -0.80 2.30 -2.47", "O 1.66 1.91 -2.49", "O 0.58 -3.31 0.34", "O 1.29 -0.42 -0.29", "O 1.21 -0.55 2.39", "O -2.13 -2.55 0.31", "O -1.58 -0.11 2.41", "O -1.54 0.05 -0.26", "O -0.87 -2.52 3.06", "Hf 2.46 3.30 -1.25", "O 1.22 -0.67 -2.87", "Zr 2.32 0.86 1.08"], "next_state_found": {"method": "HSE06", "higher_by_eV": {"HSE06": 0.24}, "net_spin_μB": 0, "structure": "One W lies 0.73 Å from a 7-fold site of Hf, with 6 O at 2.09 to 2.44 Å, 1 Zr at 2.74 Å and 1 Hf at 2.90 Å. One Y lies on a 7-fold site of Zr, with 7 O at 2.14 to 2.37 Å. Those two atoms are 4.11 Å apart. Of the host's other atoms, these have drawn together: O–Zr from 3.23 to 2.55 Å and O–Hf from 3.45 to 2.74 Å."}}, {"method": "HSE06", "charge": -6, "stable_for_fermi_levels_eV": null, "net_spin_μB": 1, "structure": "One Y lies on a 7-fold site of Zr, with 7 O at 2.14 to 2.36 Å. One W lies 0.84 Å from a 7-fold site of Hf, with 5 O at 2.02 to 2.73 Å and 2 Zr at 2.61 to 2.65 Å. Those two atoms are 4.37 Å apart. Of the host's other atoms, these have drawn together: O–Hf from 3.28 to 2.49 Å and O–Zr from 3.45 to 2.84 Å. Its largest moments, in μB, are 0.61 on W and 0.10 on Zr.", "energy_eV": {"HSE06": 5706.627}, "of_which_Kumagai_Oba_correction_eV": 2.537}, {"method": "HSE06", "charge": -7, "stable_for_fermi_levels_eV": [5.55, 5.58], "net_spin_μB": 0, "structure": "One Y lies on a 7-fold site of Zr, with 7 O at 2.14 to 2.36 Å. One W lies 0.86 Å from a 7-fold site of Hf, with 4 O at 2.08 to 2.16 Å and 3 Zr at 2.50 to 2.86 Å. Those two atoms are 4.42 Å apart. Of the host's other atoms, these have drawn together: O–Hf from 3.28 to 2.43 Å, O–Zr from 3.45 to 2.82 Å, Zr–O from 3.45 to 2.83 Å and O–Hf from 3.45 to 2.87 Å.", "energy_eV": {"HSE06": 5712.019}, "of_which_Kumagai_Oba_correction_eV": 3.444, "nearest_atoms": ["Y -1.42 -0.04 1.69", "W 1.42 0.04 -1.69", "O 0.69 1.87 -1.04", "O 3.29 0.82 -1.04", "O -0.26 -1.20 -2.12", "O -0.76 1.92 1.14", "O 2.66 -1.70 -2.08", "O -0.03 -1.10 3.02", "O -2.64 -1.49 0.40", "O -3.34 0.98 0.92", "O 0.09 -1.18 0.39", "O -2.08 0.97 3.68", "O -2.75 -1.45 3.04", "Zr 3.42 0.01 -3.19", "Zr 1.10 2.24 -3.14", "Zr 1.12 -2.29 -3.33", "O 2.25 1.29 -4.62"], "next_state_found": {"method": "HSE06", "higher_by_eV": {"HSE06": 0.26}, "net_spin_μB": 0, "structure": "One W lies 0.98 Å from a 7-fold site of Hf, with 5 O at 2.06 to 2.68 Å, 1 Zr at 2.74 Å and 2 Hf at 2.80 to 2.86 Å. One Y lies on a 7-fold site of Zr, with 8 O at 2.20 to 2.89 Å. Those two atoms are 3.70 Å apart. Of the host's other atoms, these have drawn together: O–Zr from 3.23 to 2.24 Å, Zr–O from 3.23 to 2.20 Å, O–Hf from 3.45 to 2.87 Å and Hf–O from 3.45 to 2.62 Å. Of the host's other atoms, these have drawn apart: Hf–O from 2.25 to 2.93 Å."}}, {"method": "HSE06", "charge": -8, "stable_for_fermi_levels_eV": null, "net_spin_μB": 1, "structure": "One Y lies on a 7-fold site of Zr, with 7 O at 2.13 to 2.36 Å. One W lies 0.80 Å from a 7-fold site of Hf, with 4 O at 2.11 to 2.17 Å and 2 Zr at 2.50 to 2.66 Å. Those two atoms are 4.37 Å apart. Of the host's other atoms, these have drawn together: O–Hf from 3.28 to 2.40 Å, Zr–Zr from 3.76 to 3.13 Å, O–Zr from 3.45 to 2.53 Å, Zr–O from 3.45 to 2.76 Å and O–Hf from 3.45 to 2.81 Å. Of the host's other atoms, these have drawn apart: Zr–O from 2.26 to 2.96 Å. Its largest moments, in μB, are 0.16 on Zr and 0.10 on W.", "energy_eV": {"HSE06": 5717.784}, "of_which_Kumagai_Oba_correction_eV": 4.238}], "search": {"charges_tried": [-8, -7, -6, -5, -4, -3, -2, -1, 0, 1, 2, 3], "r2SCAN_relaxations_in_the_small_cell": 647, "r2SCAN_relaxations_in_the_main_cell": 87, "HSE06_relaxations": 43}, "host_crystal": {"lattice": "relaxed in r²SCAN", "primitive_cell_Å": ["0.0000 5.0513 0.0000", "-0.0078 0.0000 5.0786", "5.2656 0.0000 -0.0080"], "atoms_Å": ["Hf 0.1747 1.1744 0.0010", "Zr 5.1052 3.8692 2.5347", "Zr 2.4724 1.1821 2.5387", "Hf 2.8075 3.8769 -0.0031", "O 0.6838 2.1651 1.8207", "O 4.5383 2.8609 4.3656", "O 1.9054 2.1904 4.3696", "O 3.3166 2.8862 1.8166", "O 1.2180 4.8622 3.8199", "O 4.0558 0.1906 1.2611", "O 1.4230 4.8608 1.2651", "O 3.8508 0.1891 3.8159"], "static_permittivity_in_r2SCAN_xx_yy_zz": [20.5, 25.8, 24.5], "supercells": {"small": {"atoms": 96, "nearest_image_Å": 10.5}, "main": {"atoms": 144, "nearest_image_Å": 12.5, "matrix": [[-2, 1, -1], [1, -2, -1], [-1, -2, 1]], "k_point": [0.188, 0.187, -0.25]}, "large": {"atoms": 312, "nearest_image_Å": 16}}}, "notes_on_the_results": {"notes_with_values_in_HSE06_unless_they_name_another_method": ["W_Hf–Y_Zr(-4) has more electrons than such parts usually hold, near the conduction band, so some may be the host's own.", "W_Hf–Y_Zr(-5) has more electrons than such parts usually hold, near the conduction band, so some may be the host's own.", "W_Hf–Y_Zr(-7) has more electrons than such parts usually hold, near the conduction band, so some may be the host's own.", "W_Hf–Y_Zr(-7) has a charge correction of 3.4 eV, so its energy is less sure.", "W_Hf–Y_Zr(-7) fits a point charge poorly, so its correction may be off by 0.2 eV, by a rough estimate.", "W_Hf(-3) has more electrons than such parts usually hold, near the conduction band, so some may be the host's own.", "W_Hf(-4) has more electrons than such parts usually hold, near the conduction band, so some may be the host's own.", "W_Hf(-6) has more electrons than such parts usually hold, near the conduction band, so some may be the host's own.", "W_Hf(-6) has a charge correction of 2.5 eV, so its energy is less sure.", "W_Hf(-6) fits a point charge poorly, so its correction may be off by 0.2 eV, by a rough estimate.", "W_Hf(-6) has a state in which atoms of the host have left their sites, which isn't counted, whether the host or a guest holds the further electrons. It would lie under the more positive charges for a Fermi level above 5.34 eV. The state that is given lies 0.41 eV above it.", "Y_Zr(+1) has a state in which atoms of the host have joined or left their sites to take the further holes, which isn't counted. It would lie under the less positive charges for a Fermi level below 0.84 eV. The state that is given lies 0.67 eV above it.", "Y_Zr(+2) has a state in which atoms of the host have joined or left their sites to take the further holes, which isn't counted. It would lie under the less positive charges for a Fermi level below 0.69 eV.", "In HSE06 the host traps a hole by itself, 0.34 eV from the band's edge, so a further one that a defect holds no more than 0.05 eV deeper isn't counted."]}, "run_times": ["search of many r²SCAN relaxations, four at a time, in the small cell, 15 runs (96 atoms): 971 to 3,790 s each on 16 vCPUs (AMD EPYC).", "r²SCAN relaxation, in the main cell, 88 runs: 64 to 586 s each on 8 vCPUs (AMD EPYC, Intel Xeon).", "HSE06 band edges, in the primitive cell (12 atoms): 27 s on 32 vCPUs (AMD EPYC).", "r²SCAN band edges, in the primitive cell, 2 runs (12 atoms): 9 to 48 s each on 32 vCPUs (AMD EPYC).", "HSE06 relaxation, in the main cell, 44 runs: 7 to 28 s each on one H100.", "r²SCAN relaxation, in the large cell: 78 s on 32 vCPUs (AMD EPYC).", "r²SCAN relaxation, in the large cell, 10 runs: 7 to 26 s each on one H100.", "PBE0 relaxation, in the main cell, 11 runs: 7 to 11 s each on one H100.", "PBE0 band edges, in the primitive cell (12 atoms): 24 s on 32 vCPUs (AMD EPYC)."]}